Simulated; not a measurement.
{"title": "The resistivity that dilute Ir adds to CuAl2", "method": "Plane-wave PAW DFT in our DFT code, at 570 eV with a Fermi–Dirac smearing of 0.1 eV. In a small cell of 96 sites, r²SCAN relaxed each defect from one or more shaken starts with no symmetry, and the lowest end was searched for lower electronic and magnetic states in each functional but LAK, which is run without spin, and only where r²SCAN finds no moment. A moment that gains under 0.01 eV is dropped. That form, and up to two within 0.2 eV of it, were then relaxed with their symmetry held in a large cell of 192 sites at the crystal's own lattice, which chose between them. The resistivity is that of a lone defect in the infinite metal, to all orders in the large cell's self-consistent potential (on 3×3×3 k-points), and is averaged over its equivalent sites and orientations. One at.% is one defect for each 100 of the crystal's atoms. PBEsol, RPBE and LAK take the same structure, scaled to their own volume of the crystal. It's the cold, dilute limit, with no phonons, clusters or Kondo effect, and with no spin–orbit coupling unless that is named.", "our tests": "In our r²SCAN tests on about ten symmetric defects in six good metals, a denser mesh or a smearing of 0.04 eV changed the resistivity by at most 2%, and a cell of half the size by at most 4% (or 5% for one very weak scatterer). On 28 impurities' places, about twice as many fresh starts of the same kinds found nothing lower by more than about 0.01 eV, but other kinds of start often did. The functionals' spread is no bound on the error. Where H, B, C, N, O, F, P, S, Cl or Ar stands for a host atom, it was also searched from farther off that site. That found a lower form or pair at about one site in five, as their records say. Other guests had that search only in a few roomy hosts. About 600 of the searched sites also had a wider search in VASP, which led to a still lower form or pair at about 4% of them, so some of the rest probably have one too.", "lab check": "This method passed its lab check on elemental metals. The main method differed from the measured residual resistivities of 67 solutes and vacancies, in 12 elemental metals, by 30% on average, where our limit for passing is 35%. The 6 vacancies were off by a factor of 1.6 on average (5 too high), and the 12 solutes in cobalt by a factor of 1.6 on average (11 too low). The worst was a magnetic solute, too low by a factor of 4.9 in r²SCAN, but within a quarter in three other functionals. The main method differed from 6 less certain values, among them Ru's only two, by a factor of 2.3 on average. We found no measurement for Rh, Ir or a compound.", "host": {"formula": "CuAl2", "structure": "θ phase", "space group": "I4/mcm (140)", "a, b and c in r²SCAN, Å": [6.001, 6.001, 4.8]}, "defects": [{"defect": "Ir on the Cu site", "the added resistivity in the dilute limit, in µΩ·cm per at.%, as a mean over directions": {"r²SCAN": 5.17, "PBEsol": 4.78, "RPBE": 4.55, "LAK": 5.37}, "the methods' range, as % of their mean": 17, "that resistivity along each axis, in r²SCAN": {"a": 5.16, "c": 5.19}, "that resistivity from the small cell, in r²SCAN": {"relaxed": 5.1, "with the host's atoms left on their sites": 4.74, "relaxed, with spin–orbit coupling": 5.35}, "the relaxed defect, in r²SCAN": {"nearest atoms' distances from it, Å (and those of their sites in the perfect crystal)": ["2 Cu at 2.51 (2.40)", "8 Al at 2.55 (2.56)"], "largest move of a host atom, Å": 0.11, "swelling of the crystal at a fixed number of sites, Å³, from the stress": 4.5, "Bader charge, e": -4.45, "host atoms' median Bader charges, e": {"Cu": -2.11, "Al": 1.06}}, "search": {"starts": 1}}, {"defect": "Ir on the Al site", "the added resistivity in the dilute limit, in µΩ·cm per at.%, as a mean over directions": {"r²SCAN": 13.3, "PBEsol": 12.3, "RPBE": 11.6, "LAK": 13.8}, "the methods' range, as % of their mean": 17, "that resistivity along each axis, in r²SCAN": {"a": 14.2, "c": 11.6}, "that resistivity from the small cell, in r²SCAN": {"relaxed": 13.2, "with the host's atoms left on their sites": 14.2, "relaxed, with spin–orbit coupling": 13.3}, "the relaxed defect, in r²SCAN": {"nearest atoms' distances from it, Å (and those of their sites in the perfect crystal)": ["1 Al at 2.46 (2.45)", "4 Cu at 2.72 (2.64)", "2 Al at 2.74 (3.00)", "4 Al at 2.89 (2.97)", "2 Al at 3.05 (3.09)"], "largest move of a host atom, Å": 0.26, "distance from the site's middle, Å": 0.25, "swelling of the crystal at a fixed number of sites, Å³, from the stress": -5.2, "Bader charge, e": -2.26, "host atoms' median Bader charges, e": {"Cu": -2.1, "Al": 1.06}}, "search": {"starts": 1}, "doubts": ["Some of these results are doubtful; see the notes after them."], "notes_on_the_results": {"doubts": ["In r²SCAN it lies 0.7 eV above two separate defects, Ir on the Cu site and Cu on the Al site, so it's probably only metastable against parting into those."]}}], "where it sits": {"about": "Each place's energy over the lowest one's, in eV, with any host atom that it replaces returned to the crystal. Vibrations are left out, and this doesn't say how much dissolves. The energies depend on the host's chemical potentials, and are given at the two outer bounds, where one of its own point defects costs nothing. A compound that forms a second phase first can stop an eV or more short of either. A functional is left out if those defects lack it, or if in it they would form by themselves. A place that is lowest at both bounds is lowest at any composition, and otherwise these don't settle it.", "at the bound that is rich in Cu": {"on the Cu site": {"r²SCAN": 0.0, "PBEsol": 0.0, "RPBE": 0.0}, "on the Al site": {"r²SCAN": 0.72, "PBEsol": 0.72, "RPBE": 0.85}}, "at the bound that is rich in Al": {"on the Cu site": {"r²SCAN": 0.0, "PBEsol": 0.0, "RPBE": 0.0}, "on the Al site": {"r²SCAN": 2.06, "PBEsol": 2.05, "RPBE": 1.98}}, "halfway between those": {"on the Cu site": {"r²SCAN": 0.0, "PBEsol": 0.0, "RPBE": 0.0}, "on the Al site": {"r²SCAN": 1.39, "PBEsol": 1.39, "RPBE": 1.42}}}, "series": ["The resistivity of Ir in place of an atom in conductors for wiring", "The resistivity of foreign atoms on the Cu site of CuAl2", "The resistivity of foreign atoms on the Al site of CuAl2"], "structures, in r²SCAN": {"crystal": {"primitive vectors, Å": [[0.0, 0.0, -4.8004], [3.0007, -3.0007, -2.4002], [-3.0007, -3.0007, 2.4002]], "atoms, Å": ["Cu 0 0 -1.2001", "Cu 0 0 -3.6003", "Al 0.9557 -2.045 -2.4002", "Al -0.9557 -3.9564 -2.4002", "Al -0.9557 -2.045 0", "Al 0.9557 -3.9564 -4.8004"], "supercell, in primitive vectors": [[4, -2, 2], [2, -2, -2], [0, 2, -2]]}, "Ir on the Cu site": {"place in the crystal, Å": [0.0, 0.0, -1.2], "nearest atoms, from there": ["Ir 0 0 0", "Cu 0 0 -2.508", "Cu 0 0 2.508", "Al 0.941 -2.044 -1.204", "Al -0.941 -2.044 1.204", "Al 0.941 2.044 1.204", "Al 2.044 -0.941 1.204", "Al 2.044 0.941 -1.204", "Al -0.941 2.044 -1.204", "Al -2.044 0.941 1.204", "Al -2.044 -0.941 -1.204", "Cu -3.009 -3.009 0", "Cu 3.009 3.009 0", "Cu -3.009 3.009 0", "Cu 3.009 -3.009 0", "Al -0.96 -3.974 -1.199", "Al -3.974 0.96 -1.199", "Al 3.974 0.96 1.199", "Al 3.974 -0.96 -1.199", "Al 0.96 -3.974 1.199", "Al 0.96 3.974 -1.199", "Al -0.96 3.974 1.199", "Al -3.974 -0.96 1.199"]}, "Ir on the Al site": {"place in the crystal, Å": [0.956, -2.045, -2.4], "nearest atoms, from there": ["Ir -0.178 -0.178 0", "Al 0.98 0.98 2.196", "Al 0.98 0.98 -2.196", "Cu -1.007 2.122 1.188", "Cu -1.007 2.122 -1.188", "Cu 2.122 -1.007 -1.188", "Cu 2.122 -1.007 1.188", "Al -1.918 -1.918 0", "Al -1.878 0.025 2.331", "Al 0.025 -1.878 -2.331", "Al -1.878 0.025 -2.331", "Al 0.025 -1.878 2.331", "Al 1.053 -2.966 0", "Al -2.966 1.053 0", "Al 2.995 1.07 0", "Al 1.07 2.995 0", "Cu -0.949 2.052 -3.586", "Cu 2.052 -0.949 -3.586", "Cu -0.949 2.052 3.586", "Cu 2.052 -0.949 3.586", "Cu -0.963 -3.977 1.199", "Cu -0.963 -3.977 -1.199", "Cu -3.977 -0.963 1.199", "Cu -3.977 -0.963 -1.199", "Al 4.144 -1.926 0", "Al -1.926 4.144 0"]}}, "run_times": ["r²SCAN relaxation of the perfect crystal in our DFT code (6 atoms): 16 s on 8 vCPUs (AMD EPYC).", "r²SCAN relaxations from several starts, without symmetry, in our DFT code, 2 runs (96 atoms): 621 to 704 s each on 16 vCPUs (Intel Xeon 6975P-C).", "r²SCAN search for lower electronic states in our DFT code, 2 runs (96 atoms): 491 to 525 s each on 16 vCPUs (AMD EPYC, Intel Xeon 6975P-C).", "PBEsol stresses of the perfect crystal, for its volume, in our DFT code (6 atoms): 25 s on 8 vCPUs (AMD EPYC).", "PBEsol search for lower electronic states in our DFT code, 2 runs (96 atoms): 245 to 370 s each on 16 vCPUs (Intel Xeon, Intel Xeon 6975P-C).", "RPBE stresses of the perfect crystal, for its volume, in our DFT code (6 atoms): 25 s on 8 vCPUs (AMD EPYC).", "RPBE search for lower electronic states in our DFT code, 2 runs (96 atoms): 308 to 323 s each on 16 vCPUs (Intel Xeon, Intel Xeon Platinum 8375C).", "r²SCAN relaxation in our DFT code, 2 runs (192 atoms): 174 to 318 s each on 16 vCPUs (AMD EPYC, AMD EPYC 9755).", "r²SCAN residual resistivity in our DFT code, 6 runs (96 to 192 atoms): 93 to 945 s each on 16 vCPUs (AMD EPYC, AMD EPYC 9755, Intel Xeon, Intel Xeon 6975P-C).", "PBEsol residual resistivity in our DFT code, 2 runs (192 atoms): 250 to 389 s each on 16 vCPUs (Intel Xeon 6975P-C).", "RPBE residual resistivity in our DFT code, 2 runs (192 atoms): 195 to 352 s each on 16 vCPUs (AMD EPYC, Intel Xeon 6975P-C).", "LAK stresses of the perfect crystal, for its volume, in our DFT code (6 atoms): 29 s on 8 vCPUs (AMD EPYC).", "LAK residual resistivity in our DFT code, 2 runs (192 atoms): 278 to 513 s each on 16 vCPUs (AMD EPYC, Intel Xeon).", "r²SCAN+SOC residual resistivity in our DFT code (96 atoms): 916 s on 16 vCPUs (Intel Xeon 6975P-C).", "r²SCAN single point on the perfect supercell in our DFT code, 2 runs (96 to 192 atoms): 13 to 20 s each on 16 vCPUs (AMD EPYC).", "PBEsol single point on the perfect supercell in our DFT code (192 atoms): 22 s on 16 vCPUs (AMD EPYC).", "RPBE single point on the perfect supercell in our DFT code (192 atoms): 16 s on 16 vCPUs (AMD EPYC).", "r²SCAN stresses of the perfect crystal, for its volume, in our DFT code (6 atoms): 40 s on 8 vCPUs (AMD EPYC).", "r²SCAN+SOC residual resistivity in our DFT code, in which at least one calculation stopped for want of memory: 483 s on 16 vCPUs (AMD EPYC).", "r²SCAN+SOC residual resistivity in our DFT code (96 atoms): 39 s on one H100."]}